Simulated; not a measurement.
{"formula": "Ag3CrBr2F6", "space_group": "P-1", "property": "magnetic ground state among collinear orders", "method": {"name": "r²SCAN+U (U = 1 eV on Cr)", "program": "dft", "known_error": "On oxides and halides with a U in our tests, it told rightly whether a magnet has a net moment or is an antiferromagnet in 158 of 184, missed measured ordered moments by 0.3 μB on average, and gave an order to 10 of 11 that really have none. Its competing phases and elements may have used any of our builds. Put on one zero, their energies agreed within 0.13 meV per atom in nine of ten, but about one magnetic run in fifty ended in another state."}, "notes": ["The moments are spins alone, and a site's is that within a sphere whose radius is about 0.4 of its atom's shortest bond.", "A label such as Ag3 counts that element's sites, in the structure's order.", "With a U, an order of the d orbitals can distort a crystal far more than it really does."], "caution": "Some of these results are doubtful; see the notes after them.", "structure": {"cell": {"a": 4.955, "b": 6.268, "c": 7.142, "alpha": 64.63, "beta": 86.85, "gamma": 87.81}, "sites": [["Ag", "1a", 0, 0, 0], ["Ag", "1c", 0, 0.5, 0], ["Ag", "1f", 0.5, 0, 0.5], ["Cr", "1g", 0, 0.5, 0.5], ["Br", "2i", 0.3765, 0.1877, 0.1169], ["F", "2i", 0.2009, 0.2135, 0.6194], ["F", "2i", 0.2007, 0.6369, 0.6261], ["F", "2i", 0.2184, 0.6116, 0.2678]], "relaxed_in": "r²SCAN+U (U = 1 eV on Cr)", "starting_structure": "a calculated one from the Alexandria database"}, "values": {"magnetic_order": "antiferromagnetic", "kind_of_order_is_decided_in_this_method": true, "net_moment_μB_per_formula_unit": 0.0, "site_moments_μB": {"Ag3": [0.27, -0.27], "Ag2": [0.11, -0.11], "Cr": [1.76, -1.76], "Br": [0.1, -0.1]}, "list_of_orders": [{"order": "parallel spins on Cr with Ag opposed", "energy_meV_per_magnetic_atom": 0}, {"order": "spins opposed in all of the Cr–Cr pairs at 5.10 Å, none at 6.26 Å and none at 7.02 Å", "energy_meV_per_magnetic_atom": 22}, {"order": "the ground state's order (spins opposed in all of the Cr–Cr pairs at 5.10 Å, all at 6.26 Å and half at 7.02 Å)", "energy_meV_per_magnetic_atom": 23}, {"order": "spins opposed in none of the Cr–Cr pairs at 5.10 Å, none at 6.26 Å and all at 7.02 Å", "energy_meV_per_magnetic_atom": 34}]}, "ground_state": {"method": "r²SCAN+U", "program": "dft", "energy_above_hull_meV_per_atom": 24}, "notes_on_the_results": {"notes": ["By their coarse meshes of k-points, the list's energies can be several meV off.", "The crystal's relaxation began in space group C2/m with 12 atoms in the primitive cell, and didn't keep that symmetry.", "Spins are opposed in all of the Cr–Cr pairs at 4.96 Å and in all at 6.27 Å. The spins form alternating (110) layers, 3.8 Å apart.", "This is the lowest state found from 21 collinear starts. The list's distances and energies, per Cr, are from rougher runs with fewer k-points, on the structure relaxed from parallel spins. With the two compared states relaxed and with the full k-points, this state lies 5.9 meV per Cr below the state whose large Cr spins are parallel. The list leaves out further states, from +47 up.", "This order ends lower than in the list, after a relaxation that strains the crystal by up to 3.9% and shifts atoms by up to 0.10 Å.", "The electrons with a U may settle in several states, and this is the lowest that a search found in this cell. The orbitals with a U have less symmetry than the starting structure, and the atoms were free to follow.", "The crystal comes out as a metal with its U, which suits insulators: a U favours moments, and an order of charges or orbitals that would open a gap can be missed."]}}